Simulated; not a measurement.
{"formula": "Sc8Ni2In", "space_group": "C2/m", "property": "electric field gradients and quadrupole couplings", "method": {"name": "r²SCAN", "program": "our DFT code", "known_error": "In our tests on 74 crystals, none a known magnet or with a U, 83 quadrupole couplings lay typically 10% from the measured ones, but small ones can be far off, and in four salts with nearly degenerate d orbitals Fe's Mössbauer splittings were mostly 1.6 to 3 times too large."}, "notes": ["The gradients are for atoms at rest. Vzz is the tensor's principal value of largest size. A coupling is the size of eQVzz/h, for the isotope's tabulated quadrupole moment Q (Stone, IAEA, INDC(NDS)-0833, 2021). A site's number counts its element's sites in the structure's order.", "Spin–orbit coupling is left out, which can move the gradients at and beside In. In our tests it moved some heavy elements' by next to nothing, and Bi's in Bi₂Se₃ by over half.", "The gradient at Ni is less sure than the known error says. In our repeats of gradients over 0.3 × 10²¹ V/m² that passed our other checks, our DFT code's and VASP's sizes differed by over a quarter at 17 of 48 sites of Ni and 12 of 44 of Ir, against 4% of all others.", "The gradients are those of the magnetic state, whose order, uneven filling of the orbitals or slight distortion can give a site a gradient or an asymmetry that the structure's symmetry forbids. Where it makes a site's atoms differ, the largest is given. An NQR line leaves out the hyperfine field of that order, which would split it.", "The remaining notes are on the crystal's structure and ground state.", "r²SCAN can give a metal moments that are too large, or that the real one lacks, and can choose the wrong order."], "caution": "Some of these results are doubtful; see the notes after them.", "structure": {"cell": {"a": 8.295, "b": 12.425, "c": 4.749, "beta": 102.92}, "sites": [["Sc", "4g", 0, 0.252, 0], ["Sc", "4i", 0.3865, 0, 0.1999], ["Sc", "8j", 0.1966, 0.1291, 0.5767], ["Ni", "4h", 0, 0.316, 0.5], ["In", "2a", 0, 0, 0]], "relaxed_in": "r²SCAN", "starting_structure": "a calculated one from the Alexandria database"}, "values": {"sites": {"Sc1": {"Vzz_1e21_V_per_m2": 4.15, "asymmetry": 0.78, "isotope": "45Sc", "quadrupole_coupling_size_MHz": 22.1, "highest_NQR_line_MHz": 4.42}, "Sc2": {"Vzz_1e21_V_per_m2": 3.26, "asymmetry": 0.31, "isotope": "45Sc", "quadrupole_coupling_size_MHz": 17.4, "highest_NQR_line_MHz": 3.68}, "Sc3": {"Vzz_1e21_V_per_m2": -4.12, "asymmetry": 0.92, "isotope": "45Sc", "quadrupole_coupling_size_MHz": 21.9, "highest_NQR_line_MHz": 4.27}, "Ni": {"Vzz_1e21_V_per_m2": 6.57, "asymmetry": 0.55, "isotope": "61Ni", "quadrupole_coupling_size_MHz": 25.7, "highest_NQR_line_MHz": 13.5}, "In": {"Vzz_1e21_V_per_m2": -2.08, "asymmetry": 0.88, "Vzz_axis": "along b (towards a neighbouring Sc)", "isotope": "115In", "quadrupole_coupling_size_MHz": 38.9, "highest_NQR_line_MHz": 6.05}}}, "ground_state": {"method": "r²SCAN", "program": "our DFT code", "energy_above_hull_meV_per_atom": 92, "magnetic_order": "ferromagnetic"}, "notes_on_the_results": {"notes": ["By Löwdin's projections, In's p orbital along the axis of Vzz holds 1.10 electrons, and the two across it 1.07 each on average. These counts move charge from anions to cations, so they compare only between sites with like neighbours, and to about 0.03 electron. In our tests an imbalance of under 0.2 electron followed the gradient poorly.", "At Sc1, Sc2, Sc3 and Ni, a coarser mesh of k-points may change the gradient by up to a quarter, or by 0.04 × 10²¹ V/m² where it is small.", "Where the asymmetry is near 1, Vzz's sign and axis say little."]}, "run_times": {"this_property": ["Our DFT code, r²SCAN single point with electric field gradients, 2 runs (11 atoms, spin-polarised): 87 s (384 k-points) and 4.0 min (792 k-points) on 16 vCPUs (Intel Xeon).", "Our DFT code, r²SCAN single point (11 atoms, 384 k-points, spin-polarised): 2.0 min on 16 vCPUs (Intel Xeon).", "Together these used 2.0 vCPU-hours."]}}